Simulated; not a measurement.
{"material": "amorphous Al₁O₁.₀₉N₀.₂₇ on Si", "family": "amorphous insulators on silicon, germanium and other cubic channels", "design": {"channel": "Si", "host": "Al", "guest": null, "share": 0.1, "nitrogen": 0.2}, "what": "one periodic stack of amorphous Al₁O₁.₀₉N₀.₂₇ and Si(001), with two interfaces", "formula": "Al59N19O76Si88", "method": "A stack is periodic, with two abrupt interfaces on Si(001), and has no native oxide, interlayer, hydrogen or fixed charge. The insulator has just enough extra anions to take the electrons of the faces' cut bonds. The insulator was melted and quenched between the faces by the learned potential PET-MAD, with every mass set to 25 u, under restraints that keep the channel whole, its back bonds free of anions, the anions apart and the film unpolarised. Then r²SCAN relaxed it for up to about eight steps at one k-point, with the channel's inner planes held, and lined up the two sides by the potentials at their atoms. The insulator's edges are medians over 6 cells of the glass alone, which PET-MAD quenched and r²SCAN relaxed. They are from PBE0 with 1/ε∞ of exact exchange, in one snapshot of PET-MAD's zero-point and 300 K vibrations. The channel's edges are HSE06's at r²SCAN's lattice, with the valence edge raised as spin–orbit coupling raises r²SCAN's. The code is our DFT code, but for the channel's lattice and spin–orbit shift and the glass's ε∞, which are VASP's.", "check_against_measurements": {"summary": "This method failed its check, against internal photoemission from one group on 12 channels and photoemission from seven groups on silicon. Between channels, a change in the insulator's conduction edge over the channel's valence edge was 0.68 eV off (root mean square), where 0.5 was allowed and predicting no change gives 0.70. A change of insulator was 0.69 eV off for electrons, against 0.64, and 0.87 for holes, against 0.92. Without silica, both were about twice as far off as predicting no change. Against internal photoemission, the conduction edges of insulators other than silica lay 0.5 eV too low on silicon, on average, and 0.5 eV too high on germanium. Barriers for holes were 0.7 eV too high on average, and Al₂O₃'s and HfO₂'s on silicon 0.9 to 2.3 eV too high. Nine of the alloy channels weren't compared, SiGe among them. The channel's gap, which the barrier for electrons subtracts, is unchecked, as are the density, the permittivity and the bonds.", "properties": {}}, "caveats": ["The potential feels no long-range field, and it sets where the ions near the interface end up, and so the interface's dipole. Melting eight pairs again in r²SCAN moved their mean barriers by up to 0.7 eV, and the standard errors leave that out.", "A stack has a gap if r²SCAN gives it over 0.3 eV at its one k-point. The others are averaged in, and the mean is unsound if they are the majority.", "By our own rule, a cell is partly crystallised if its cations' strongest Bragg peak is over half a perfect crystal's. Glassy ones have 0.15 to 0.4 of it, and some lie between.", "The hybrid's gaps of these glasses can miss those of real films by about 2 eV either way. Silica's is 9.9 eV against a measured 8.9 (Afanas'ev and Stesmans, 2000)."], "why_null": "On silicon, melts by this potential put the conduction edges of Al₂O₃, AlN and ZrO₂ 0.9 to 1.7 eV below those from internal photoemission, so such melts' barriers are left null where the cations are mostly Al or mostly Zr.", "against_photoemission": "This very pair wasn't compared. In the check's Al₂O₃ on Si, the insulator's conduction edge over the channel's valence edge is 1.37 eV below the median of 4 series of measurements (whose values span 0.6 eV), and the barrier for holes is 1.87 eV above the median of 6 series of measurements (whose values span 1.0 eV). Nitrogen moves the valence edge, and this design may miss by another amount.", "this_stack": {"electron_barrier_ev": null, "hole_barrier_ev": null, "r2scan_gap_at_one_k_point_ev": 0.021}, "mean_of_all_stacks": {"electron_barrier_ev": null, "hole_barrier_ev": null, "percent_with_a_gap": 70.0}, "partly_crystallised": false, "strongest_bragg_peak_of_the_cations": 0.241, "mean_atom_of_the_channel_faces": {"bonds_to_insulator_anions": 1.812, "bonds_to_insulator_cations": 0.312, "bonds_along_the_face": 0.125, "share_with_under_four_bonds": 0.062}, "largest_force_left_ev_angstrom": 0.074, "quench_ps": 14.1, "structure_from_learned_potential": {"lattice_angstrom": [[10.88, 0.0, 0.0], [0.0, 10.88, 0.0], [0.0, 0.0, 30.916]], "sites_fractional": [["Si", 0.9632, 0.9709, 0.4432], ["Si", 0.2773, 0.2758, 0.4281], ["Si", 0.023, 0.5476, 0.4428], ["Si", 0.225, 0.737, 0.4434], ["Si", 0.5296, 0.0197, 0.4456], ["Si", 0.7438, 0.2285, 0.4519], ["Si", 0.4756, 0.4738, 0.4394], ["Si", 0.7567, 0.7583, 0.4337], ["Si", 0.12, 0.3886, 0.3977], ["Si", 0.38, 0.1139, 0.3978], ["Si", 0.1196, 0.876, 0.3989], ["Si", 0.3654, 0.6236, 0.3988], ["Si", 0.6347, 0.3709, 0.4018], ["Si", 0.8737, 0.1288, 0.4007], ["Si", 0.6169, 0.8765, 0.3954], ["Si", 0.8799, 0.6276, 0.3926], ["Si", 0.9994, 0.2513, 0.3547], ["Si", 0.2476, 0.9972, 0.3537], ["Si", 0.002, 0.7549, 0.3508], ["Si", 0.2516, 0.4997, 0.3514], ["Si", 0.5044, 0.2512, 0.3544], ["Si", 0.7498, 0.0029, 0.3536], ["Si", 0.4935, 0.7475, 0.3533], ["Si", 0.7502, 0.4967, 0.3533], ["Si", 0.125, 0.125, 0.3079], ["Si", 0.375, 0.375, 0.3079], ["Si", 0.125, 0.625, 0.3079], ["Si", 0.375, 0.875, 0.3079], ["Si", 0.625, 0.125, 0.3079], ["Si", 0.875, 0.375, 0.3079], ["Si", 0.625, 0.625, 0.3079], ["Si", 0.875, 0.875, 0.3079], ["Si", 0.0, 0.0, 0.2639], ["Si", 0.25, 0.25, 0.2639], ["Si", 0.0, 0.5, 0.2639], ["Si", 0.25, 0.75, 0.2639], ["Si", 0.5, 0.0, 0.2639], ["Si", 0.75, 0.25, 0.2639], ["Si", 0.5, 0.5, 0.2639], ["Si", 0.75, 0.75, 0.2639], ["Si", 0.125, 0.375, 0.2199], ["Si", 0.375, 0.125, 0.2199], ["Si", 0.125, 0.875, 0.2199], ["Si", 0.375, 0.625, 0.2199], ["Si", 0.625, 0.375, 0.2199], ["Si", 0.875, 0.125, 0.2199], ["Si", 0.625, 0.875, 0.2199], ["Si", 0.875, 0.625, 0.2199], ["Si", 0.0, 0.25, 0.176], ["Si", 0.25, 0.0, 0.176], ["Si", 0.0, 0.75, 0.176], ["Si", 0.25, 0.5, 0.176], ["Si", 0.5, 0.25, 0.176], ["Si", 0.75, 0.0, 0.176], ["Si", 0.5, 0.75, 0.176], ["Si", 0.75, 0.5, 0.176], ["Si", 0.125, 0.125, 0.132], ["Si", 0.375, 0.375, 0.132], ["Si", 0.125, 0.625, 0.132], ["Si", 0.375, 0.875, 0.132], ["Si", 0.625, 0.125, 0.132], ["Si", 0.875, 0.375, 0.132], ["Si", 0.625, 0.625, 0.132], ["Si", 0.875, 0.875, 0.132], ["Si", 0.0076, 0.9943, 0.0868], ["Si", 0.2474, 0.2558, 0.0881], ["Si", 0.989, 0.5137, 0.0898], ["Si", 0.2562, 0.7419, 0.0885], ["Si", 0.4951, 0.0029, 0.0891], ["Si", 0.7514, 0.2527, 0.0896], ["Si", 0.4943, 0.5091, 0.085], ["Si", 0.7493, 0.7528, 0.0862], ["Si", 0.1241, 0.3977, 0.0505], ["Si", 0.3753, 0.132, 0.0449], ["Si", 0.1391, 0.8623, 0.0436], ["Si", 0.3701, 0.6347, 0.0352], ["Si", 0.6376, 0.391, 0.0469], ["Si", 0.885, 0.1316, 0.0475], ["Si", 0.6147, 0.8753, 0.0449], ["Si", 0.8804, 0.6388, 0.0393], ["Si", 0.9941, 0.2848, 0.0075], ["Si", 0.2871, 0.9734, 0.0022], ["Si", 0.0418, 0.7225, 0.993], ["Si", 0.1905, 0.5424, 0.9972], ["Si", 0.5238, 0.2512, 0.0078], ["Si", 0.7278, 0.0292, 0.0105], ["Si", 0.4851, 0.7848, 0.9893], ["Si", 0.7802, 0.4878, 0.9966], ["N", 0.4408, 0.1222, 0.8075], ["Al", 0.5863, 0.2458, 0.5887], ["Al", 0.9545, 0.0146, 0.6338], ["O", 0.0056, 0.002, 0.6882], ["Al", 0.8866, 0.0777, 0.8887], ["Al", 0.4033, 0.5014, 0.7506], ["Al", 0.6806, 0.1074, 0.9322], ["O", 0.7241, 0.2973, 0.6847], ["Al", 0.7827, 0.2363, 0.7354], ["Al", 0.1941, 0.2614, 0.5575], ["O", 0.8069, 0.9447, 0.6295], ["N", 0.013, 0.7843, 0.9423], ["O", 0.7344, 0.7706, 0.8958], ["O", 0.8095, 0.2057, 0.9223], ["O", 0.0645, 0.9647, 0.5942], ["O", 0.6622, 0.6296, 0.5651], ["N", 0.3576, 0.6588, 0.7231], ["O", 0.3079, 0.1398, 0.9191], ["O", 0.9361, 0.9021, 0.8613], ["Al", 0.3829, 0.1058, 0.7043], ["O", 0.2364, 0.7745, 0.6414], ["O", 0.3399, 0.3535, 0.5528], ["Al", 0.0492, 0.4826, 0.5856], ["Al", 0.65, 0.6312, 0.9157], ["N", 0.4148, 0.5915, 0.6197], ["Al", 0.524, 0.245, 0.7769], ["Al", 0.0664, 0.7107, 0.5274], ["O", 0.7339, 0.0281, 0.8847], ["O", 0.9047, 0.3255, 0.7503], ["Al", 0.4048, 0.9966, 0.9128], ["O", 0.4736, 0.7303, 0.5352], ["O", 0.274, 0.3968, 0.7493], ["Al", 0.3023, 0.8045, 0.8541], ["O", 0.0506, 0.5411, 0.7867], ["O", 0.1972, 0.4721, 0.9516], ["O", 0.3822, 0.6814, 0.8748], ["O", 0.1038, 0.3137, 0.6951], ["O", 0.4905, 0.3269, 0.627], ["N", 0.8531, 0.864, 0.4553], ["Al", 0.2894, 0.0635, 0.7958], ["N", 0.236, 0.1046, 0.7389], ["Al", 0.2304, 0.6126, 0.6225], ["O", 0.1538, 0.8517, 0.5325], ["Al", 0.5969, 0.0869, 0.5238], ["O", 0.8951, 0.5112, 0.559], ["O", 0.5179, 0.8859, 0.752], ["O", 0.5196, 0.5005, 0.4934], ["N", 0.1717, 0.5101, 0.858], ["O", 0.9783, 0.9995, 0.4994], ["O", 0.4824, 0.9811, 0.4977], ["O", 0.015, 0.9339, 0.7676], ["Al", 0.4223, 0.2564, 0.9167], ["O", 0.3593, 0.387, 0.8887], ["O", 0.9025, 0.7594, 0.5415], ["Al", 0.9136, 0.4784, 0.7623], ["O", 0.6573, 0.555, 0.8621], ["O", 0.3404, 0.9041, 0.5756], ["Al", 0.7085, 0.8006, 0.655], ["Al", 0.9121, 0.3865, 0.5199], ["O", 0.0323, 0.0494, 0.9115], ["O", 0.1596, 0.5762, 0.6758], ["N", 0.565, 0.079, 0.5863], ["O", 0.732, 0.9719, 0.5377], ["O", 0.3437, 0.8889, 0.8043], ["O", 0.9377, 0.4741, 0.4749], ["Al", 0.1036, 0.008, 0.5368], ["Al", 0.0547, 0.9154, 0.8221], ["O", 0.6868, 0.2193, 0.7848], ["O", 0.2588, 0.9073, 0.8959], ["Al", 0.3741, 0.8064, 0.7505], ["O", 0.06, 0.3547, 0.5459], ["N", 0.8891, 0.3781, 0.9851], ["O", 0.5548, 0.2546, 0.5318], ["Al", 0.1823, 0.8364, 0.5921], ["Al", 0.0445, 0.4675, 0.6819], ["N", 0.7874, 0.8153, 0.7124], ["N", 0.4057, 0.9125, 0.971], ["N", 0.4909, 0.2188, 0.7196], ["Al", 0.4466, 0.3536, 0.5109], ["Al", 0.0716, 0.626, 0.8368], ["Al", 0.6636, 0.8954, 0.8675], ["Al", 0.834, 0.3672, 0.9278], ["Al", 0.0654, 0.1988, 0.8364], ["O", 0.5529, 0.7054, 0.9528], ["N", 0.1147, 0.6504, 0.5797], ["O", 0.7929, 0.5111, 0.7979], ["O", 0.3379, 0.5425, 0.8028], ["O", 0.3911, 0.0142, 0.6608], ["Al", 0.8307, 0.309, 0.6368], ["N", 0.1124, 0.6532, 0.4714], ["O", 0.73, 0.3049, 0.5952], ["Al", 0.3415, 0.5368, 0.8592], ["Al", 0.1872, 0.4035, 0.9009], ["Al", 0.5916, 0.6374, 0.5126], ["O", 0.4654, 0.3178, 0.9665], ["O", 0.0379, 0.7711, 0.7011], ["Al", 0.069, 0.2651, 0.6408], ["Al", 0.1828, 0.2667, 0.7412], ["O", 0.6782, 0.9534, 0.8121], ["O", 0.7563, 0.984, 0.9623], ["Al", 0.8508, 0.8914, 0.5127], ["O", 0.1836, 0.2061, 0.6101], ["O", 0.6331, 0.1478, 0.9926], ["Al", 0.1958, 0.7262, 0.6961], ["N", 0.6391, 0.1176, 0.4656], ["Al", 0.1157, 0.9119, 0.9264], ["O", 0.5273, 0.1276, 0.9143], ["Al", 0.9024, 0.6982, 0.689], ["Al", 0.8217, 0.5236, 0.8543], ["Al", 0.1477, 0.1508, 0.9317], ["O", 0.3207, 0.8146, 0.472], ["O", 0.5967, 0.7069, 0.6859], ["O", 0.1171, 0.2607, 0.8875], ["O", 0.8258, 0.6905, 0.6346], ["O", 0.8205, 0.0753, 0.746], ["Al", 0.1921, 0.4523, 0.7982], ["O", 0.0945, 0.2366, 0.974], ["Al", 0.4643, 0.6161, 0.6782], ["Al", 0.9011, 0.7763, 0.8961], ["N", 0.3764, 0.3578, 0.4578], ["Al", 0.3703, 0.4242, 0.605], ["O", 0.8936, 0.4035, 0.8781], ["O", 0.6872, 0.6927, 0.4743], ["O", 0.5007, 0.9158, 0.869], ["O", 0.812, 0.2764, 0.4961], ["Al", 0.8241, 0.6458, 0.5772], ["N", 0.9716, 0.408, 0.6339], ["O", 0.9091, 0.1371, 0.8347], ["O", 0.1411, 0.776, 0.8341], ["O", 0.1277, 0.2934, 0.7965], ["Al", 0.6356, 0.7708, 0.7379], ["O", 0.175, 0.0084, 0.9686], ["O", 0.9224, 0.5478, 0.7106], ["N", 0.7341, 0.51, 0.9445], ["O", 0.6, 0.6697, 0.7789], ["Al", 0.8942, 0.9396, 0.7267], ["O", 0.5293, 0.4142, 0.7854], ["O", 0.9303, 0.1741, 0.6365], ["Al", 0.6292, 0.533, 0.8036], ["Al", 0.3824, 0.8612, 0.5207], ["O", 0.9263, 0.6488, 0.8612], ["N", 0.5837, 0.8422, 0.6147], ["Al", 0.5223, 0.7005, 0.5902], ["Al", 0.6858, 0.964, 0.5923], ["O", 0.2113, 0.4485, 0.6113], ["Al", 0.4539, 0.9675, 0.6129], ["Al", 0.5537, 0.3278, 0.6823], ["O", 0.2416, 0.8638, 0.7259], ["O", 0.1493, 0.054, 0.827], ["Al", 0.7727, 0.0889, 0.8019], ["Al", 0.5089, 0.9671, 0.8062], ["O", 0.4997, 0.4711, 0.7013], ["Al", 0.128, 0.9738, 0.7248], ["O", 0.1923, 0.1323, 0.5244]]}, "structure_after_r2scan": {"lattice_angstrom": [[10.88, 0.0, 0.0], [0.0, 10.88, 0.0], [0.0, 0.0, 30.916]], "sites_fractional": [["Si", 0.9607, 0.9678, 0.4437], ["Si", 0.2779, 0.2727, 0.4267], ["Si", 0.0183, 0.5423, 0.4414], ["Si", 0.2223, 0.7323, 0.4428], ["Si", 0.5288, 0.0151, 0.4444], ["Si", 0.7417, 0.2242, 0.4509], ["Si", 0.4761, 0.4702, 0.4389], ["Si", 0.7551, 0.7545, 0.4327], ["Si", 0.1181, 0.3854, 0.3974], ["Si", 0.3792, 0.1089, 0.397], ["Si", 0.1187, 0.8752, 0.3989], ["Si", 0.3659, 0.6214, 0.3986], ["Si", 0.6346, 0.3687, 0.401], ["Si", 0.8738, 0.1261, 0.3999], ["Si", 0.6163, 0.8739, 0.3945], ["Si", 0.8783, 0.6252, 0.3914], ["Si", 0.9984, 0.2496, 0.3541], ["Si", 0.2458, 0.9949, 0.353], ["Si", 0.001, 0.7543, 0.351], ["Si", 0.2509, 0.4981, 0.3517], ["Si", 0.5031, 0.2501, 0.3543], ["Si", 0.7493, 0.0013, 0.3534], ["Si", 0.4926, 0.7458, 0.3528], ["Si", 0.7489, 0.4951, 0.3526], ["Si", 0.125, 0.125, 0.3079], ["Si", 0.375, 0.375, 0.3079], ["Si", 0.125, 0.625, 0.3079], ["Si", 0.375, 0.875, 0.3079], ["Si", 0.625, 0.125, 0.3079], ["Si", 0.875, 0.375, 0.3079], ["Si", 0.625, 0.625, 0.3079], ["Si", 0.875, 0.875, 0.3079], ["Si", 0.0, 0.0, 0.2639], ["Si", 0.25, 0.25, 0.2639], ["Si", 0.0, 0.5, 0.2639], ["Si", 0.25, 0.75, 0.2639], ["Si", 0.5, 0.0, 0.2639], ["Si", 0.75, 0.25, 0.2639], ["Si", 0.5, 0.5, 0.2639], ["Si", 0.75, 0.75, 0.2639], ["Si", 0.125, 0.375, 0.2199], ["Si", 0.375, 0.125, 0.2199], ["Si", 0.125, 0.875, 0.2199], ["Si", 0.375, 0.625, 0.2199], ["Si", 0.625, 0.375, 0.2199], ["Si", 0.875, 0.125, 0.2199], ["Si", 0.625, 0.875, 0.2199], ["Si", 0.875, 0.625, 0.2199], ["Si", 0.0, 0.25, 0.176], ["Si", 0.25, 0.0, 0.176], ["Si", 0.0, 0.75, 0.176], ["Si", 0.25, 0.5, 0.176], ["Si", 0.5, 0.25, 0.176], ["Si", 0.75, 0.0, 0.176], ["Si", 0.5, 0.75, 0.176], ["Si", 0.75, 0.5, 0.176], ["Si", 0.125, 0.125, 0.132], ["Si", 0.375, 0.375, 0.132], ["Si", 0.125, 0.625, 0.132], ["Si", 0.375, 0.875, 0.132], ["Si", 0.625, 0.125, 0.132], ["Si", 0.875, 0.375, 0.132], ["Si", 0.625, 0.625, 0.132], ["Si", 0.875, 0.875, 0.132], ["Si", 0.0077, 0.9931, 0.0863], ["Si", 0.2491, 0.2534, 0.0879], ["Si", 0.9905, 0.5104, 0.0893], ["Si", 0.2571, 0.7403, 0.0881], ["Si", 0.4972, 0.0007, 0.0882], ["Si", 0.7534, 0.2496, 0.0886], ["Si", 0.4961, 0.5065, 0.0845], ["Si", 0.7498, 0.7511, 0.0856], ["Si", 0.1259, 0.3938, 0.0497], ["Si", 0.3744, 0.1277, 0.0438], ["Si", 0.1357, 0.8582, 0.0434], ["Si", 0.3691, 0.629, 0.0344], ["Si", 0.6365, 0.3855, 0.0456], ["Si", 0.8837, 0.1259, 0.045], ["Si", 0.6163, 0.8723, 0.0432], ["Si", 0.8791, 0.6333, 0.0386], ["Si", 0.9948, 0.2802, 0.0064], ["Si", 0.2852, 0.968, 0.0018], ["Si", 0.0412, 0.7153, 0.9929], ["Si", 0.19, 0.539, 0.9965], ["Si", 0.5233, 0.2448, 0.006], ["Si", 0.7276, 0.0236, 0.0062], ["Si", 0.4835, 0.7784, 0.989], ["Si", 0.7787, 0.4812, 0.9951], ["N", 0.4346, 0.1058, 0.8048], ["Al", 0.5825, 0.2332, 0.5883], ["Al", 0.9495, 0.0013, 0.6339], ["O", 0.9966, 0.9888, 0.6886], ["Al", 0.884, 0.0673, 0.8883], ["Al", 0.3985, 0.4874, 0.7498], ["Al", 0.6756, 0.1045, 0.9285], ["O", 0.7201, 0.2818, 0.6844], ["Al", 0.7768, 0.2215, 0.7368], ["Al", 0.1918, 0.2546, 0.555], ["O", 0.8015, 0.9331, 0.6279], ["N", 0.0111, 0.7747, 0.9414], ["O", 0.7303, 0.7633, 0.895], ["O", 0.8076, 0.1986, 0.9207], ["O", 0.0599, 0.9541, 0.5936], ["O", 0.6615, 0.6196, 0.5639], ["N", 0.3503, 0.6441, 0.7213], ["O", 0.3039, 0.1298, 0.9178], ["O", 0.9286, 0.8942, 0.8615], ["Al", 0.3792, 0.0884, 0.7047], ["O", 0.2325, 0.7616, 0.6395], ["O", 0.3394, 0.3436, 0.5507], ["Al", 0.0473, 0.4725, 0.5844], ["Al", 0.6451, 0.6236, 0.9149], ["N", 0.4118, 0.579, 0.6178], ["Al", 0.5184, 0.23, 0.7763], ["Al", 0.061, 0.7025, 0.5261], ["O", 0.7277, 0.0297, 0.878], ["O", 0.9003, 0.3128, 0.7484], ["Al", 0.4004, 0.9866, 0.912], ["O", 0.4744, 0.7214, 0.5337], ["O", 0.2675, 0.3853, 0.7474], ["Al", 0.2935, 0.7922, 0.854], ["O", 0.0452, 0.5289, 0.7854], ["O", 0.1939, 0.4714, 0.9501], ["O", 0.377, 0.6702, 0.873], ["O", 0.1017, 0.3002, 0.693], ["O", 0.4864, 0.3144, 0.6258], ["N", 0.8508, 0.8607, 0.4539], ["Al", 0.2824, 0.0503, 0.7949], ["N", 0.2294, 0.09, 0.7377], ["Al", 0.2275, 0.601, 0.6209], ["O", 0.1446, 0.8444, 0.5308], ["Al", 0.5959, 0.0786, 0.5228], ["O", 0.8934, 0.5039, 0.5575], ["O", 0.5098, 0.8711, 0.7502], ["O", 0.5217, 0.4928, 0.492], ["N", 0.166, 0.4988, 0.8565], ["O", 0.9746, 0.9961, 0.4989], ["O", 0.4819, 0.9731, 0.4954], ["O", 0.0091, 0.917, 0.7673], ["Al", 0.4169, 0.247, 0.9154], ["O", 0.3537, 0.3763, 0.8873], ["O", 0.8968, 0.7496, 0.5395], ["Al", 0.908, 0.4651, 0.7617], ["O", 0.6508, 0.5471, 0.8609], ["O", 0.3358, 0.8933, 0.5735], ["Al", 0.7035, 0.79, 0.6543], ["Al", 0.9104, 0.3819, 0.5184], ["O", 0.0291, 0.0405, 0.9113], ["O", 0.1542, 0.5623, 0.6728], ["N", 0.5581, 0.067, 0.584], ["O", 0.7281, 0.9646, 0.5361], ["O", 0.338, 0.8728, 0.8038], ["O", 0.9291, 0.4713, 0.4729], ["Al", 0.1019, 0.0018, 0.5371], ["Al", 0.0472, 0.905, 0.8223], ["O", 0.6809, 0.2064, 0.7859], ["O", 0.254, 0.8971, 0.8953], ["Al", 0.367, 0.7896, 0.7505], ["O", 0.0597, 0.35, 0.5421], ["N", 0.8889, 0.3725, 0.9837], ["O", 0.5558, 0.2454, 0.5303], ["Al", 0.1763, 0.8228, 0.5905], ["Al", 0.0389, 0.4541, 0.6809], ["N", 0.7815, 0.8033, 0.7114], ["N", 0.4014, 0.9044, 0.9702], ["N", 0.4877, 0.2027, 0.7184], ["Al", 0.4481, 0.345, 0.5099], ["Al", 0.0648, 0.6142, 0.8359], ["Al", 0.6594, 0.8874, 0.8668], ["Al", 0.8324, 0.3602, 0.9265], ["Al", 0.0624, 0.188, 0.8361], ["O", 0.5486, 0.7001, 0.9514], ["N", 0.1121, 0.6412, 0.5775], ["O", 0.7866, 0.4988, 0.797], ["O", 0.3336, 0.5287, 0.8018], ["O", 0.3855, 0.0029, 0.6594], ["Al", 0.8268, 0.2952, 0.6366], ["N", 0.1077, 0.6484, 0.4689], ["O", 0.7272, 0.2902, 0.5944], ["Al", 0.3354, 0.5251, 0.8583], ["Al", 0.1813, 0.3951, 0.9006], ["Al", 0.5933, 0.6298, 0.5118], ["O", 0.4643, 0.3095, 0.9644], ["O", 0.0347, 0.7576, 0.6989], ["Al", 0.0654, 0.2516, 0.6392], ["Al", 0.1779, 0.2535, 0.7401], ["O", 0.6707, 0.9333, 0.8102], ["O", 0.7517, 0.9784, 0.957], ["Al", 0.8489, 0.885, 0.5124], ["O", 0.1774, 0.1954, 0.6066], ["O", 0.6321, 0.1422, 0.9895], ["Al", 0.1921, 0.7115, 0.6948], ["N", 0.6377, 0.1126, 0.4635], ["Al", 0.1128, 0.9034, 0.9267], ["O", 0.5227, 0.1201, 0.9115], ["Al", 0.8976, 0.6865, 0.689], ["Al", 0.815, 0.5151, 0.8535], ["Al", 0.1448, 0.1421, 0.9312], ["O", 0.3176, 0.8076, 0.4719], ["O", 0.5908, 0.696, 0.6839], ["O", 0.1138, 0.2512, 0.8866], ["O", 0.822, 0.6801, 0.6338], ["O", 0.8132, 0.0618, 0.7482], ["Al", 0.1875, 0.4395, 0.7974], ["O", 0.0953, 0.2337, 0.9726], ["Al", 0.4594, 0.6031, 0.6774], ["Al", 0.8972, 0.7658, 0.8959], ["N", 0.38, 0.3515, 0.4556], ["Al", 0.3682, 0.4127, 0.604], ["O", 0.8891, 0.3947, 0.8762], ["O", 0.6822, 0.6856, 0.4715], ["O", 0.4968, 0.9067, 0.8686], ["O", 0.8114, 0.2715, 0.4943], ["Al", 0.8224, 0.6368, 0.5771], ["N", 0.9684, 0.3948, 0.6317], ["O", 0.9081, 0.1267, 0.8341], ["O", 0.1334, 0.7649, 0.8335], ["O", 0.1245, 0.2802, 0.7955], ["Al", 0.6287, 0.7584, 0.7367], ["O", 0.1726, 0.0019, 0.9681], ["O", 0.9169, 0.5345, 0.7095], ["N", 0.733, 0.5036, 0.9427], ["O", 0.5905, 0.6508, 0.7752], ["Al", 0.8855, 0.9287, 0.7281], ["O", 0.5241, 0.3997, 0.7838], ["O", 0.9271, 0.1608, 0.6345], ["Al", 0.6227, 0.5192, 0.8027], ["Al", 0.3844, 0.8527, 0.5198], ["O", 0.9195, 0.6404, 0.8596], ["N", 0.5798, 0.8317, 0.6129], ["Al", 0.5196, 0.6885, 0.5895], ["Al", 0.6804, 0.954, 0.5912], ["O", 0.2091, 0.4382, 0.6076], ["Al", 0.4485, 0.9554, 0.6119], ["Al", 0.5495, 0.3134, 0.682], ["O", 0.2368, 0.8494, 0.7247], ["O", 0.1436, 0.0417, 0.826], ["Al", 0.7637, 0.0756, 0.8056], ["Al", 0.5018, 0.9509, 0.8055], ["O", 0.4944, 0.4574, 0.6996], ["Al", 0.121, 0.9573, 0.7244], ["O", 0.1893, 0.1254, 0.5214]]}, "definitions": "The barrier for holes is the channel's valence edge less the insulator's, and that for electrons is the insulator's conduction edge less the channel's. By our own rule, the glass's valence edge passes over one filled level for every 20 anions, which in oxides usually puts it 0.2 to 0.7 eV under the highest, and with nitrogen can put it further. Its conduction edge passes over up to as many empty levels that are spread over fewer than ten atoms.", "run_times": ["r²SCAN and HSE06 on the channel's crystal in our DFT code (8 atoms): 26 s on 16 vCPUs (Intel Xeon).", "melt, quench and vibrations of the glass with PET-MAD, 6 runs (130 atoms): 1,934 to 3,005 s each on 4 vCPUs (AMD EPYC).", "r²SCAN relaxation of the glass in our DFT code, 6 runs (130 atoms): 76 to 394 s each on 16 vCPUs (AMD EPYC, Intel Xeon).", "levels of the glass in our DFT code, once with HSE06 and twice with dielectric-dependent PBE0, 6 runs (130 atoms): 138 to 437 s each on 16 vCPUs (AMD EPYC, Intel Xeon).", "melt and quench of the insulator on the channel with PET-MAD, 10 runs (242 atoms): 604 to 11,287 s each on 16 vCPUs (AMD EPYC, Intel Xeon).", "r²SCAN relaxation of the stack in our DFT code, 10 runs (242 atoms): 94 to 238 s each on 16 vCPUs (AMD EPYC, Intel Xeon)."]}